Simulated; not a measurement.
{"formula": "MnZn13", "space_group": "C2/m", "property": "Bader charges", "method": {"name": "r²SCAN, with Bader's analysis of the density", "program": "our DFT code", "known_error": "In our tests on over 100 crystals, our DFT code's and VASP's mean charges of an element differed by 0.01 e in the median, and by about 0.3 e at most, in perchlorates, where our DFT code's match a calculation with all the electrons."}, "notes": ["Sites are numbered by element in the order of the structure's list, and are given only where an element's atoms differ by 0.05 e or more.", "A Bader charge is not an oxidation state: in a salt it's usually smaller, and in an alloy it also counts how the atoms share the space.", "Our own script averages the atoms' charges, and gives any maximum of the density on a bond between two like atoms of a non-metal or metalloid to those atoms.", "Electrons between the atoms, as in an electride, count as an atom's unless the density has a maximum there.", "The remaining notes are on the crystal's structure and ground state.", "r²SCAN can give a metal moments that are too large, or that the real one lacks, and can choose the wrong order."], "caution": "The crystal's structure or ground state is in some doubt; see the notes after the results.", "structure": {"cell": {"a": 10.474, "b": 6.969, "c": 5.891, "beta": 106.5}, "sites": [["Mn", "2a", 0, 0, 0], ["Zn", "2c", 0, 0, 0.5], ["Zn", "4i", 0.2309, 0, 0.3691], ["Zn", "4i", 0.3859, 0, 0.0438], ["Zn", "8j", 0.0798, 0.3086, 0.3275], ["Zn", "8j", 0.1829, 0.1903, 0.7907]], "relaxed_in": "r²SCAN", "starting_structure": "a calculated one from the Alexandria database"}, "values": {"mean_charges_e": {"Mn": 0.6, "Zn": -0.05}, "charges_of_unlike_sites_e": {"Zn1": -0.11, "Zn2": -0.06, "Zn3": -0.04, "Zn4": -0.01, "Zn5": -0.06}, "mean_basin_volumes_Å3": {"Mn": 14.5, "Zn": 14.7}}, "ground_state": {"method": "r²SCAN", "program": "our DFT code", "energy_above_hull_meV_per_atom": 64, "magnetic_order": "antiferromagnetic"}, "notes_on_the_results": {"notes": ["The remaining notes are on the crystal's structure and ground state.", "Another structure of this formula, one from the Materials Project in space group C2/m too but with its atoms arranged differently, lies 51 meV per atom below the crystal."]}, "run_times": {"this_property": ["Our DFT code, r²SCAN single point with Bader charges (28 atoms, 240 k-points, spin-polarised): 5.1 min on 16 vCPUs (Intel Xeon)."]}}